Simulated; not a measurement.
{"film": "amorphous In–Ga–Zn oxide (In:Ga:Zn = 3:1:1)", "defect": "one H in an oxygen vacancy", "method": "Plane-wave PAW DFT in VASP 6.6.1, with the potentials In_d, Ga_d_GW, Zn, O and H, at 450 eV, in a periodic amorphous cell of about 72 metal atoms, made self-consistent at the one k-point (¼, ¼, ¼). Each run begins with a rough one in PBEsol, which in a charged cell gives a BRMIX warning, as it starts from neutral atoms. Every run is a single point at a structure that r²SCAN relaxed in our DFT code, in a cell that a learned potential had quenched. A defect's structure is a minimum from a search about one site. It needn't be the lowest there, nor its charge the stable one. The cell has one defect for about 100 O, and a uniform background cancels any charge. Its O are matched to the perfect film's by the least movement, which also names any vacant site, and a distance from the defect is from the nearest of that site and its H. r²SCAN and LAK are meta-GGAs, and HSE06 is a screened hybrid. A quadrupole coupling, as NMR sees it, is C_Q = eQV_zz/h, where V_zz is the largest principal value in size of the electric field gradient at the nucleus, with the atoms at rest and no spin. η is that tensor's asymmetry, from 0 to 1, and near 1 the sign of C_Q means little. Q is 2.85783 for ²H, −25.58 for ¹⁷O, 772 for ¹¹⁵In, 107 for ⁷¹Ga and 122 for ⁶⁷Zn, in mb (Pyykkö, Mol. Phys. 116, 1328, 2018), the last good to 8%. The cores are frozen, so their polarisation is left out. The atoms described are any H, any hydroxyl's O, the nearest metal to any H on metal and, where electrons are trapped, the nearby metal or pair of metals whose spheres gain most s electrons in r²SCAN. Beside an H, those must also match the metals that hold the electrons in our DFT code. If that leaves no O or no metal, the most changed one is added, which is that within 4 Å whose 1s level the defect moves most, up or down. In, Ga and Zn count as bonded to O within 2.65, 2.35 and 2.5 Å, and to H within 2.45, 2.2 and 2.25, and H to O within 1.3.", "film's_making": "The film is modelled by 8 cubic, periodic and stoichiometric cells of 168 atoms, with no surface and no hydrogen of their own. A learned potential cooled each from a melt, at 10 K/ps from 1,900 to 700 K, at no pressure. r²SCAN relaxed the cells to zero pressure, though a cube keeps a shear stress of about 1 GPa, and aged them: it put a vacancy (neutral, and +2) or a proton at each O, or a hydride beside each metal atom, relaxed, undid that and relaxed again, and kept any form that was over 0.04 eV lower with no O–O or metal–metal bond. A wider search can still find lower ones. A sputtered or ALD film isn't made so, and its structure may differ.", "known_errors": "Against PySCF's r²SCAN with all electrons in 11 small molecules, the gradients at In, Ga and Zn were on average 10 to 12% too small with the usual potentials, and 2 to 4% with semicore ones, which free the next s and p shells. With either they were about 4% too small at O, and 3% too large at H. In four cells of amorphous InGaZnO₄, semicore potentials raised In's by 10%, Ga's by 9% and Zn's by 4%. No value here is corrected for that. In five defects' cells with the usual potentials, a cutoff of 600 eV or four k-points moved an element's in r²SCAN by under 1% on average. No larger cell was tried, and no second code has repeated a film.", "lab_check": "Against seven measured couplings of Zn, Ga and O in crystalline oxides and hydroxides, r²SCAN's median miss was 20%, which misses our bar of 15%, LAK's 20% and HSE06's 18%. r²SCAN's were 20 to 26% too small at three Ga, 43% at the one Zn, and up to 17% too large at three O. With semicore potentials, which we tried afterwards, its median miss was 18%. We found none at In or H, or in a film.", "series": "Quadrupole couplings: single H atoms in oxygen vacancies in amorphous In–Ga–Zn oxide (In:Ga:Zn = 3:1:1)", "cell": {"name": "cell 8, site 148", "atoms_with_no_defect": "In42 Ga14 Zn14 O98", "side_Å": 12.97, "film's_density_g/cm³": 6.27}, "charge": "+1", "hydrogen_is": "H on metal", "metals_about_the_vacant_site_in_the_perfect_film": "InGa2", "atoms_within_4_Å_of_the_defect_or_described_below,_by_their_numbers_in_this_cell,_xyz_in_Å": "the vacant site: 0.06 -0.19 -0.39; H 167: 0.00 0.00 0.00; Ga 50: -1.14 1.01 0.41; Ga 55: -0.65 -0.08 -2.48; O 166: -1.88 -1.07 -1.48; O 150: -1.24 1.73 -1.52; O 84: -1.08 0.49 2.37; In 21: 1.97 -2.00 0.45; O 90: 2.82 -0.14 -0.16; O 114: 1.06 0.83 -2.77; O 116: 1.44 2.60 -0.19; O 161: 0.38 -3.15 -0.38; O 141: 0.28 -1.82 -2.95; O 77: -3.06 0.57 0.61; O 133: -1.17 2.79 1.01; O 140: 1.90 -1.25 2.37; In 30: 2.97 -0.31 -2.22; In 14: 0.76 0.19 3.39; In 39: -1.28 -2.97 -2.01; O 132: -1.52 -2.35 2.22; In 0: 0.48 2.99 -1.96; In 4: -2.84 -0.79 2.19; Zn 68: -1.10 -3.51 0.85; O 153: 2.96 -2.50 -1.46; In 36: 3.33 1.96 0.14; O 91: -1.83 0.63 -3.75; Zn 60: -1.14 2.44 2.95", "nuclei": [{"nucleus": "²H of atom 167", "is": "an H on metal", "neighbours_(and_how_many_O_each_metal_has)": "Ga at 1.58 Å (4 O); nearest O at 2.61 and 2.63 Å", "C_Q_MHz": {"r²SCAN": 0.071, "LAK": 0.075, "HSE06": 0.072}, "η": {"r²SCAN": 0.17, "LAK": 0.17, "HSE06": 0.17}}, {"nucleus": "¹⁷O of atom 166", "is": "the most changed O within 4 Å", "neighbours_(and_how_many_O_each_metal_has)": "Ga at 1.87 Å (5 O), Zn at 1.91 Å (4 O), In at 2.07 Å (6 O)", "from_the_defect_Å": 2.4, "in_the_perfect_film": "Zn at 1.87 Å (4 O), Ga at 1.92 Å (6 O), In at 2.03 Å (6 O)", "moved_from_there_Å": 0.26, "in_the_perfect_film_in_r²SCAN": {"C_Q_MHz": 4.68, "η": 0.34}, "C_Q_MHz": {"r²SCAN": 3.78, "LAK": 3.51, "HSE06": 3.97}, "η": {"r²SCAN": 0.84, "LAK": 0.92, "HSE06": 0.78}}, {"nucleus": "⁷¹Ga of atom 50", "is": "the nearest metal to an H on metal", "neighbours": "O at 1.88, 1.99, 2.03 and 2.06 Å; H at 1.58 Å; nearest metal Zn at 2.92 Å", "from_the_defect_Å": 1.58, "in_the_perfect_film": "O at 1.85, 1.90, 1.97, 2.00 and 2.01 Å; nearest metal Zn at 2.90 Å", "moved_from_there_Å": 0.04, "in_the_perfect_film_in_r²SCAN": {"C_Q_MHz": 22.4, "η": 0.94}, "C_Q_MHz": {"r²SCAN": -32.1, "LAK": -32.2, "HSE06": -33.0}, "η": {"r²SCAN": 0.43, "LAK": 0.42, "HSE06": 0.41}}], "other_atoms_within_4_Å": {"columns": "the atom (and its neighbours), its distance from the defect in Å, C_Q in MHz in the perfect film in r²SCAN, the same here in r²SCAN, LAK and HSE06, and η here in r²SCAN", "rows": ["Ga 55 (5 O, was 6 O) 2.21 16.8 20.9 21.0 21.5 0.76", "O 150 (InGa3) 2.58 3.33 2.14 2.06 2.21 0.21", "O 84 (In2GaZn) 2.65 -2.35 -2.62 -2.42 -2.83 0.18", "In 21 (5 O) 2.76 -179 288 284 303 0.64", "O 90 (In3) 2.77 4.42 5.12 4.67 5.46 0.38", "O 114 (In2Ga2) 2.78 1.98 2.74 2.69 2.76 0.44", "O 116 (In3) 2.97 4.23 4.46 4.02 4.77 0.29", "O 161 (In3Zn) 2.98 3.67 3.81 3.53 4.03 0.11", "O 141 (In2Ga, was In3Ga) 3.05 4.02 3.75 3.45 4.00 0.53", "O 77 (InGa2) 3.18 5.79 5.65 5.33 5.87 0.49", "O 133 (In2GaZn) 3.19 2.93 3.31 3.13 3.47 0.70", "O 140 (In3) 3.29 4.37 4.69 4.32 4.98 0.46", "In 30 (6 O) 3.44 -240 -296 -294 -315 0.32", "In 14 (5 O) 3.48 138 169 166 181 0.63", "In 39 (6 O) 3.49 156 162 160 170 0.32", "O 132 (In2Zn) 3.57 5.41 5.38 4.95 5.66 0.07", "In 0 (6 O) 3.57 183 183 180 193 0.50", "In 4 (5 O) 3.67 88 67 65 71 0.62", "Zn 68 (4 O) 3.73 20.4 -19.3 -19.5 -20.1 0.94", "O 153 (In4) 3.86 3.09 2.03 1.88 2.14 0.71", "In 36 (6 O) 3.86 187 -193 -191 -202 0.35", "O 91 (InGa2) 3.94 4.48 3.97 3.78 4.10 0.85", "Zn 60 (5 O) 4.00 -18.4 -18.0 -18.2 -18.9 0.26"]}, "run_times": ["r²SCAN ground state, with core levels and field gradients, in VASP, 2 runs (168 atoms): 666 to 690 s each on 16 vCPUs (AMD EPYC).", "LAK ground state, with core levels and field gradients, in VASP (168 atoms): 881 s on 16 vCPUs (AMD EPYC).", "HSE06 ground state, with core levels and field gradients, in VASP (168 atoms): 2,929 s on 16 vCPUs (AMD EPYC)."]}